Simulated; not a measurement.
{"formula": "BaAmF5", "space_group": "C2/c", "property": "magnetic ordering temperature, exchange couplings and magnons", "method": {"name": "r²SCAN fit to collinear orders' energies, with a classical Monte Carlo", "program": "The DFT code and UppASD 6.0.2", "known_error": "Our tests had too few crystals with such spins to give its error."}, "notes": ["These values belong to the calculated collinear order, which may well not be the real one, and another order would have others.", "The couplings are from the energies of collinear orders, with the relaxed crystal held. 15 runs were made, in cells of up to 28 atoms. The k-meshes have 40 to 108 points.", "The Curie–Weiss temperature is much rougher than an ordering temperature, and can have the wrong sign where couplings compete.", "With the same couplings, quantum spins S would have mean-field and Curie–Weiss temperatures (S + 1)/S times as large as these classical ones.", "The remaining notes are on the crystal's structure and ground state.", "One compound that might be among its lowest competing phases, Ba₄Am₃F₁₇ (structure by analogy, space group P1, with 48 atoms in its primitive cell), went uncalculated, so the energy above the hull may be too low.", "Nearly all the compounds of Am from which the hull is built are copies of like elements' compounds, so a missing competing phase is likelier than usual.", "A partly filled 5f shell has several states in r²SCAN, and a calculation can end in one that is up to 0.1 eV per atom above the lowest, with another gap and another ranking of the magnetic orders. In our tests against measurement, r²SCAN bound trivalent americium too weakly, by about 0.8 eV for each Am atom, and tetravalent by 0.4. So it can make americium divalent where it really isn't.", "The ground state's moments on americium are the spins alone, without the orbital moments that spin–orbit coupling brings. In trivalent americium, the usual kind, the orbital moment cancels the spin, so americium may really have no moment.", "r²SCAN puts the filled 5f levels of americium too high and the empty ones too low, so the real gap may be much wider than r²SCAN's, as it was by 1.5 to 2 eV in our tests of three dioxides.", "With spin–orbit coupling a gap in r²SCAN is usually too narrow, so it needn't be nearer the real one than the gap without.", "r²SCAN can choose the wrong magnetic order, or give one to a crystal that really has none."], "caution": "Some of these results are doubtful; see the notes after them.", "values": {"neel_temperature_K": null}, "structure": {"cell": {"a": 4.506, "b": 16.578, "c": 6.026, "beta": 92.91}, "sites": [["Ba", "4e", 0, 0.176, 0.25], ["Am", "4e", 0, 0.4254, 0.25], ["F", "4e", 0, 0.8797, 0.25], ["F", "8f", 0.0133, 0.3121, 0.0061], ["F", "8f", 0.2273, 0.4606, 0.6007]], "relaxed_in": "r²SCAN", "starting_structure": "a guess, made by putting other elements into another crystal's structure, with its cell estimated from like compounds, by learned potentials and a fit to DFT's volumes"}, "ground_state": {"method": "r²SCAN", "program": "dft", "energy_above_hull_meV_per_atom": 0, "magnetic_order": "antiferromagnetic"}, "notes_on_the_results": {"notes": ["Because of the f moments of Am, none of the figures below is given as a value.", "They are fitted to E = −Σ J e·e over pairs of unit vectors, so a positive J favours parallel spins. There are 7 couplings, out to 7.3 Å, which take in those of longer bonds. The fit has no separate term for one bond within that reach, at 6.07 Å, so its coupling is either missing or taken in by others. The fit misses the energies by 0.00 meV per spin, where those energies span 2.8 meV per spin. The spins are Am 6.0 μB, by the orders' net moments. Spin–orbit coupling is left out, and the functional describes the f moments of Am badly, so what follows may be far from the truth.", "The chief couplings in meV, each with the first atom's number of such neighbours and how their spins lie: Am–Am −0.91 (2 at 3.90 Å, opposed), +0.48 (2 at 4.51 Å, parallel), +0.03 (2 at 5.84 Å, opposed), +0.02 (2 at 6.03 Å, parallel), 0.00 (2 at 6.88 Å, opposed), 0.00 (2 at 6.98 Å, opposed), 0.00 (2 at 7.34 Å, parallel).", "All of one atom's couplings add up to: Am +2.74 meV. In such a sum each counts as positive where it favours this order. In the model, parallel spins lie 1.7 meV per spin above this order, with the structure held.", "Cooled in UppASD, the model ends in another collinear order, 0.01 meV per spin below this order. That gain is 0.9% of the cooled state's energy. In that state the Am–Am pairs at 6.88 Å that are opposed in this order have a mean cosine of +1.00, and the Am–Am pairs at 6.98 Å that are opposed in this order have a mean cosine of +1.00.", "In a classical Monte Carlo (UppASD) the cooled state orders at 5.1 K, against 11 K in mean field. That state isn't the collinear order that was calculated, but is nearly level with it and has no net moment either. In one direction its order has next to no stiffness, since its layers or chains are hardly coupled or since couplings cancel, and a lone layer or chain of such spins never quite orders. So the Monte Carlo's figure is only an estimate: the temperature at which the order spreads across the finite sample that was simulated, or across one of its layers. Whether and where the real crystal orders would depend on its anisotropy and on quantum fluctuations, which are left out. The Curie–Weiss temperature is −2.9 K for these classical spins."]}, "run_times": {"this_property": ["r²SCAN single point, 15 runs (spin-polarised): from 23 s (14 atoms, 108 k-points) to 2.7 min (28 atoms, 48 k-points) on 16 vCPUs (Intel Xeon), summing to 19 min.", "UppASD, classical Heisenberg Monte Carlo temperature scan with the model's ground state (2 spins and 14 couplings per cell, supercells of some thousands of spins): 32 s on 16 vCPUs (Intel Xeon).", "Together these used 5.2 vCPU-hours."]}}